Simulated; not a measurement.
{"material": "amorphous Si oxynitride with 27% N", "nominal_atomic_percent": {"N": 17.22, "O": 46.57, "Si": 36.2}, "how_its_cells_were_made": "The learned potential PET-MAD-S 1.6 cooled 6 melts of about 101 atoms (starting temperature 3800 to 4400 K) at 85 to 96 K/ps, with its pressure corrected to DFT's, to 45% of their starting temperature, and then to 300 K in a few ps. VASP, in r²SCAN+rVV10 without spin, then relaxed each glass's atoms and volume at 0 K. Springs kept the hot anions from pairing. So fast a quench leaves more disorder than a real glass has, and the composition may really crystallise or unmix.", "cell": "Number 3 of 6. One cell's values scatter about the glass's.", "atoms_in_the_cell": {"N": 18, "O": 47, "Si": 37}, "structure": {"method": "A learned potential's quench, last relaxed in r²SCAN+rVV10 by our DFT code.", "cubic_cell_side_angstrom": 10.824, "positions_angstrom": {"N": [[3.28, 0.35, 4.11], [1.5, 4.06, 8.94], [1.42, 0.43, 0.04], [5.35, 2.82, 8.72], [5.56, 6.88, 5.21], [8.08, 8.3, 9.02], [1.06, 5.29, 0.41], [4.98, 8.83, 3.14], [0.53, 1.81, 8.44], [4.7, 1.74, 6.09], [10.06, 4.04, 7.24], [7.11, 7.63, 0.97], [2.91, 7.48, 4.89], [2.59, 6.98, 9.46], [6.3, 3.65, 10.75], [3.81, 6.24, 7.18], [10.57, 4.46, 2.26], [7.38, 10.18, 2.32]], "O": [[7.66, 4.55, 8.31], [0.4, 4.73, 4.76], [1.32, 6.66, 2.86], [8.12, 2.14, 1.19], [3.72, 4.68, 10.21], [3.61, 10.54, 9.84], [7.48, 8.35, 6.3], [1.31, 9.82, 8.81], [9.8, 6.95, 1.7], [1.8, 3.25, 6.46], [3.8, 0.01, 1.5], [0.83, 2.35, 4.01], [8.02, 5.79, 5.78], [9.96, 3.62, 10.23], [3.12, 1.67, 8.22], [6.65, 3.3, 2.82], [8.95, 9.98, 4.63], [1.24, 5.87, 6.69], [6.26, 0.17, 4.63], [4.55, 9.53, 5.7], [0.52, 2.39, 1.23], [5.35, 0.16, 8.08], [8.8, 6.18, 10.31], [4.37, 4.36, 4.88], [0.64, 0.06, 5.29], [5.69, 4.44, 6.78], [8.33, 1.36, 3.66], [9.87, 9.21, 6.86], [7.58, 0.15, 10.54], [5.62, 6.82, 9.43], [5.79, 9.28, 10.17], [9.75, 0.18, 1.32], [8.05, 2.13, 8.92], [7.46, 7.73, 3.67], [2.36, 8.95, 2.75], [1.74, 8.18, 7.21], [9.84, 0.09, 9.48], [3.76, 2.17, 0.11], [4.26, 8.61, 8.21], [0.03, 7.7, 9.47], [7.98, 4.96, 1.54], [9.11, 3.58, 4.19], [1.07, 0.26, 2.69], [0.32, 8.43, 4.55], [7.89, 10.63, 7.78], [9.41, 6.47, 7.75], [6.87, 2.9, 5.28]], "Si": [[8.39, 6.44, 1.04], [1.51, 0.84, 4.13], [4.17, 7.05, 8.67], [3.62, 9.96, 2.82], [9.36, 7.18, 9.18], [6.95, 3.32, 9.12], [0.67, 4.44, 6.3], [10.38, 9.64, 5.35], [1.93, 2.68, 7.98], [1.43, 8.2, 8.8], [4.53, 8.18, 4.74], [0.61, 0.34, 9.33], [4.68, 1.6, 7.78], [0.32, 6.0, 1.83], [0.41, 0.79, 1.34], [1.67, 7.92, 3.78], [10.67, 3.65, 3.73], [8.16, 0.47, 1.19], [2.19, 5.31, 9.94], [4.69, 0.26, 5.16], [8.33, 9.09, 7.46], [0.13, 3.84, 0.72], [10.65, 3.39, 8.77], [6.66, 8.58, 2.44], [3.11, 0.65, 0.19], [4.78, 9.85, 9.07], [4.66, 3.34, 10.23], [8.7, 5.14, 7.18], [2.41, 6.94, 6.45], [5.36, 3.27, 5.66], [7.7, 10.74, 3.92], [7.24, 7.15, 5.22], [4.81, 5.56, 5.99], [6.69, 7.95, 10.08], [7.24, 3.53, 1.32], [8.33, 0.54, 9.16], [7.73, 2.83, 3.95]]}}, "density": {"method": "The volume that VASP's r²SCAN+rVV10 gave after the learned potential's quench.", "known_error": "It was 4% from the measured density (root mean square) in 45 oxide glasses and dense films.", "g_per_cm3": 2.68}, "thermal_conductivity": {"method": "Calculated by the harmonic theory of Allen and Feldman, in r²SCAN+rVV10 without spin, by our plane-wave PAW DFT code. That relaxed the cell's atoms again at its volume, to 0.003 eV/Å, and found its force constants by perturbation theory, at 500 eV and Γ. They were interpolated to 4×4×4 wavevectors, with the long-ranged forces of the Born charges. A mode's diffusivity sums its couplings to the others by the heat flux, and we gave that sum's delta function a Gaussian's standard deviation of 1.6 meV, which is four spacings of the lower half of the modes. The modes have Bose–Einstein statistics, and the structure is frozen at every temperature. Anharmonicity, the long free paths of sound waves, any electrons' heat and a film's interfaces are left out.", "known_error": "It usually reads low, and it failed its check on films. For about 55 bulk oxide glasses at room temperature, it gave a median 0.8 of the measured value, and 0.65 to 1.1 for eight in ten. About a quarter of those were measured as diffusivities, which we multiplied by our own heat capacities. For 19 oxide and nitride films the median was 0.8 too, but that range was 0.5 to 1.6, and it predicted the changes between one laboratory's films no better than assuming none. In–Zn and In–Ga–Zn oxides read 0.45 to 0.75, and no oxide of Hf or Zr could be checked. Other temperatures are nearly unchecked, and the cold values can be much lower still, as Si₃N₄'s was at 100 K.", "at_300_k_w_per_m_k": 1.11, "along_x_y_and_z_at_300_k_w_per_m_k": [1.19, 1.14, 0.986], "by_temperature_w_per_m_k": {"100 K": 0.458, "150 K": 0.695, "200 K": 0.872, "250 K": 1.01, "300 K": 1.11, "400 K": 1.25, "500 K": 1.34, "600 K": 1.4}}, "dielectric_response": {"method": "Perturbation theory in r²SCAN+rVV10 by our DFT code, on a shifted 2×2×2 mesh, with the ions' part from the harmonic modes at Γ. One soft mode can dominate that part in a cell.", "known_error": "These weren't themselves checked against measurements. In 356 oxide cells both constants were a median 2% above those of a method in VASP, whose static constant erred by about 25% against measured oxides. That one was 1.6 to 1.8 times too high for five of nine films with much La or Zr, and only 0.4 to 0.6 of the four highest measured constants, those of Nb₂O₅, SrTa₂O₆, LaLuO₃ and a bismuth borate.", "electronic_dielectric_constant": 2.77, "static_dielectric_constant": 5.4, "mean_born_charges_e": {"N": -2.11, "O": -1.77, "Si": 3.28}}, "run_times": ["r²SCAN+rVV10 relaxation, perturbation theory with a field and Allen–Feldman sums in our DFT code (102 atoms): 358 s on 16 vCPUs (AMD EPYC)."]}